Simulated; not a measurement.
{"formula": "C18H16N2PtS2", "space_group": "Cc", "property": "orbital make-up of the electronic states", "method": {"name": "r²SCAN+rVV10, with Löwdin's projections of the states", "program": "our DFT code", "known_error": "In our tests on 61 crystals, our DFT code and VASP agreed within 0.05 eV on a centre and 1 point on a share nine times in ten, but another choice of orbitals often changes a share by 10 to 60% of itself, and typically moves a centre by 0.1 eV, or by 0.3 for an early metal's d and 0.7 for a metal's p."}, "notes": ["Our DFT code projects the states on free atoms' orbitals, made orthogonal by Löwdin's method, and our own script averages over energy, so counts and shares are approximate.", "A shell's centre is the mean energy of the middle 80% of its filled states, over all its element's atoms, and its marks are the means around their 10% and 90% points. Its count includes its share of the bonds, so a formally empty shell has one too.", "Energies are from the valence-band top, and states are counted down to −12 eV. A shell may have gaps between its marks, so its centre is a mean and needn't be a level. Weight in a distant band can pull a mark far out, and the centre too.", "The shares of the highest filled and the lowest empty state are means over any states that are degenerate with them. Those within 0.3 eV can differ, since a flatter band nearby can outweigh that state.", "The rest of the states lies in shells that aren't named, such as most elements' outer s, or in no orbital, as between the atoms. Most metals' empty p shells aren't projected on, so their neighbours' counts and shares take in part of that weight.", "These states are calculated without spin–orbit coupling, which would split Pt 5d.", "The remaining notes are on the crystal's structure and ground state.", "In a crystal of molecules, the gap in r²SCAN+rVV10 was typically 35 to 45% narrower than by G₀W₀ in our tests.", "With spin–orbit coupling a gap in r²SCAN+rVV10 is usually too narrow, so it needn't be nearer the real one than the gap without."], "caution": "Some of these results are doubtful; see the notes after them.", "structure": {"cell": {"a": 9.146, "b": 28.242, "c": 7.552, "beta": 126.14}, "sites": [["N", "4a", -0.001, 0.1538, 0.0137], ["N", "4a", 0.2151, 0.1554, 0.6389], ["H", "4a", 0.0646, 0.478, 0.5228], ["H", "4a", 0.0339, 0.029, 0.2777], ["H", "4a", 0.0398, 0.2023, 0.8359], ["H", "4a", 0.1059, 0.0853, 0.048], ["H", "4a", 0.1486, 0.1099, 0.29], ["H", "4a", 0.1435, 0.3968, 0.8668], ["H", "4a", 0.2056, 0.3114, 0.8114], ["H", "4a", 0.2567, 0.2234, 0.577], ["H", "4a", 0.2623, 0.4746, 0.0366], ["H", "4a", 0.3064, 0.2085, 0.3322], ["H", "4a", 0.3529, 0.2149, 0.1382], ["H", "4a", 0.3653, 0.0406, 0.4927], ["H", "4a", 0.3418, 0.1303, 0.0826], ["H", "4a", 0.4284, 0.1319, 0.3636], ["H", "4a", 0.4401, 0.2522, 0.8803], ["H", "4a", 0.5085, 0.2718, 0.5245], ["Pt", "4a", 0.4716, 0.1275, 0.7993], ["C", "4a", 0.0433, 0.0425, 0.6841], ["C", "4a", 0.0718, 0.1988, 0.9996], ["C", "4a", 0.0908, 0.1231, 0.609], ["C", "4a", 0.1204, 0.001, 0.2894], ["C", "4a", 0.1408, 0.118, 0.1428], ["C", "4a", 0.1608, 0.0781, 0.7045], ["C", "4a", 0.157, 0.1986, 0.5547], ["C", "4a", 0.2745, 0.1946, 0.1783], ["C", "4a", 0.3056, 0.0073, 0.4087], ["C", "4a", 0.2875, 0.4037, 0.9647], ["C", "4a", 0.3134, 0.1414, 0.198], ["C", "4a", 0.3283, 0.3533, 0.4337], ["C", "4a", 0.3499, 0.0718, 0.8214], ["C", "4a", 0.3541, 0.447, 0.0579], ["C", "4a", 0.3479, 0.3207, 0.9043], ["C", "4a", 0.4199, 0.0286, 0.9259], ["C", "4a", 0.4047, 0.3666, 0.9904], ["C", "4a", 0.4756, 0.2882, 0.9393], ["S", "4a", 0.1581, 0.3118, 0.2931], ["S", "4a", 0.25, 0.4058, 0.4638]], "relaxed_in": "r²SCAN+rVV10", "starting_structure": "a measured one from the Crystallography Open Database"}, "values": {"filled_shells": {"N 2p": {"electrons_per_atom": 3.3, "centre_eV": -6.11, "lower_mark_eV": -11.0, "upper_mark_eV": -1.7}, "H 1s": {"electrons_per_atom": 0.7, "centre_eV": -6.15, "lower_mark_eV": -10.3, "upper_mark_eV": -3.2}, "Pt 5d": {"electrons_per_atom": 8.6, "centre_eV": -1.89, "lower_mark_eV": -5.3, "upper_mark_eV": -0.2}, "C 2p": {"electrons_per_atom": 2.8, "centre_eV": -5.35, "lower_mark_eV": -9.6, "upper_mark_eV": -1.8}, "S 3p": {"electrons_per_atom": 4.3, "centre_eV": -2.69, "lower_mark_eV": -6.3, "upper_mark_eV": -0.4}}, "shares_within_0.3_eV_of_the_valence_band_top_percent": {"Pt 5d": 35, "C 2p": 31, "S 3p": 29, "N 2p": 4, "H 1s": 1, "the rest": 1}, "shares_within_0.3_eV_of_the_conduction_band_bottom_percent": {"C 2p": 71, "N 2p": 19, "Pt 5d": 3, "H 1s": 1, "S 3p": 1, "the rest": 6}, "shares_of_the_highest_filled_state_percent": {"Pt 5d": 37, "S 3p": 34, "C 2p": 26, "N 2p": 1, "the rest": 1}, "shares_of_the_lowest_empty_state_percent": {"C 2p": 70, "N 2p": 19, "Pt 5d": 3, "H 1s": 1, "the rest": 7}}, "ground_state": {"method": "r²SCAN+rVV10", "program": "our DFT code", "energy_above_hull_meV_per_atom": 174, "magnetic_order": "none"}, "notes_on_the_results": {"notes": ["What a shell has below the lowest energy that is counted, as in the 2s bands of N, O and F, is left out, so its count can be short. That limit may run through a band here, so the marks and centres of N 2p and H 1s may depend on it."]}, "run_times": {"this_property": ["Our DFT code, r²SCAN+rVV10 single point with density of states (78 atoms, 4×4×4 k-mesh, 8×8×8 k-mesh for the density of states): 8.6 min on 16 vCPUs (Intel Xeon)."]}}